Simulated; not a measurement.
{"formula": "ZrNi2P2", "space_group": "I4/mmm", "property": "surface energy and work function", "of": {"face": "(0 0 1)", "termination": "half a plane of Zr, with P at 1.12 Å beneath it as cut"}, "method": {"name": "r²SCAN on a slab", "program": "dft", "known_error": "In our r²SCAN tests, work functions were 0.2 eV too low on average and up to 0.7 (37 faces of 16 crystals), and five elements' mean surface energies within 21% of measurement; compounds' are untested."}, "notes": ["The slab has no spin, so any moment that Ni would take up at the face is left out.", "The surface stress is rough: in our test on one face of a metal, it went from 0.8 to 1.9 N/m with the mesh and the thickness.", "The cut leaves half of one plane on each side, and a face that ends in a whole plane can have very different values.", "The cut breaks 29.3 Zr–Ni (3.00 Å), 29.3 Zr–P (2.84 Å), 7.3 P–P (2.24 Å) and 7.3 Zr–Zr (3.69 Å) bonds per nm², for the two new faces together.", "The slab is bare and stoichiometric. A learned potential (PET-OMat) chose its cut and starting positions, from which r²SCAN relaxed it. A reconstruction may have been missed, and no other thickness was tried.", "The remaining notes are on the crystal's structure and ground state.", "A real form can lie above another if it is made at high pressure or temperature. DFT can also misrank two forms, as r²SCAN puts rutile above anatase, and hcp Co above bcc."], "caution": "The crystal's structure or ground state is in some doubt; see the notes after the results.", "structure": {"cell": {"a": 3.695, "c": 9.447}, "sites": [["Zr", "2a", 0, 0, 0], ["Ni", "4d", 0, 0.5, 0.25], ["P", "4e", 0, 0, 0.3813]], "relaxed_in": "r²SCAN", "starting_structure": "a calculated one from the Materials Project", "slab": {"atoms": 30, "thickness_A": 14.2, "surface_cell": {"a": 3.69, "b": 7.39, "gamma": 90.0}}}, "values": {"surface_energy_J_per_m2": 1.16, "work_function_eV": 2.93, "tensile_surface_stress_averaged_over_directions_N_per_m": 0.3, "outer_atoms_move_out_from_slab_middle_A": {"Zr": -0.44}}, "ground_state": {"method": "r²SCAN", "program": "dft", "energy_above_hull_meV_per_atom": 101, "magnetic_order": "none"}, "notes_on_the_results": {"notes": ["The remaining notes are on the crystal's structure and ground state.", "Another structure of this formula, one from Alexandria in space group P-3m1, lies 92 meV per atom below the crystal."]}, "run_times": {"this_property": ["The learned potential PET-OMat, first guess at the structure, which DFT may not use (5 atoms): 10 s on 4 vCPUs (AMD EPYC).", "The learned potential PET-OMat, screening and relaxations of candidate slabs, 3 runs (at most 112 atoms): from 33 s (1 face) to 2.7 min (12 faces) on 16 vCPUs (AMD EPYC), summing to 4.3 min.", "r²SCAN relaxation in a fixed cell, 4 runs (cell with vacuum): from 29 s (25 atoms, 100 k-points, 5 steps) to 56 s (25 atoms, 100 k-points, 8 steps) on 16 vCPUs (AMD EPYC), summing to 2.9 min.", "r²SCAN single point, 5 runs: from 29 s (10 atoms, 1,680 k-points) to 59 s (25 atoms, 225 k-points, cell with vacuum) on 16 vCPUs (AMD EPYC), summing to 3.7 min.", "r²SCAN single point, 2 runs (5 atoms): 38 s (4,275 k-points) and 58 s (3,360 k-points) on 4 vCPUs (AMD EPYC).", "Together these used 3.0 vCPU-hours.", "These runs were for 4 cuts of its faces together."]}}